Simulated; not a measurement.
{"formula": "La4Sb3Te", "space_group": "I4/mmm", "property": "Mössbauer parameters", "of": {"nucleus": "121Sb"}, "method": {"name": "r²SCAN+rVV10", "program": "dft", "known_error": "In our tests its isomer shifts missed 16 measured ones by 0.5 mm/s on average, and its quadrupole couplings missed 83 measured ones of various elements, three of them Sb's, by 10% in the median."}, "notes": ["The parameters are for atoms at rest. Velocities are for the γ ray of 37.13 keV. The coupling is eQVzz, for the ground level's tabulated quadrupole moment Q of −543 mb (Stone, IAEA, INDC(NDS)-0833, 2021). A site's number counts its element's sites in the structure's order.", "The isomer shift is against InSb, from the density at the nucleus by a straight line that is fitted to the measured shifts of 16 sites. In our tests that line put InSb itself at +0.47 mm/s, and not at zero. How well it ranks similar crystals hasn't been tested.", "Spin–orbit coupling is left out, which can move the gradients at and beside Sb and Te. In our tests it moved some heavy elements' by next to nothing, and Bi's in Bi₂Se₃ by over half."], "caution": "Some of these results are doubtful; see the notes after them.", "structure": {"cell": {"a": 6.511, "c": 13.018}, "sites": [["La", "4c", 0, 0.5, 0], ["La", "4e", 0, 0, 0.2466], ["Sb", "2a", 0, 0, 0], ["Sb", "4d", 0, 0.5, 0.25], ["Te", "2b", 0, 0, 0.5]], "relaxed_in": "r²SCAN+rVV10", "starting_structure": "a calculated one from the Alexandria database"}, "values": {"sites": {"Sb1": {"isomer_shift_mm_per_s": 1.13, "quadrupole_coupling_mm_per_s": 1.52, "Vzz_1e21_V_per_m2": -3.48, "asymmetry": 0, "Vzz_axis": "along c (towards a neighbouring La)"}, "Sb2": {"isomer_shift_mm_per_s": 1.1, "quadrupole_coupling_mm_per_s": -0.31, "Vzz_1e21_V_per_m2": 0.7, "asymmetry": 0, "Vzz_axis": "along c (towards a neighbouring La)"}}, "mean_isomer_shift_mm_per_s": 1.11}, "ground_state": {"method": "r²SCAN+rVV10", "program": "dft", "energy_above_hull_meV_per_atom": 0, "magnetic_order": "none"}, "notes_on_the_results": {"notes": ["At Sb2, a coarser mesh of k-points changes the quadrupole coupling by 0.04 mm/s.", "By Löwdin's projections, Sb1's valence shell holds 1.54 s and 3.90 p electrons, of which the p orbital along the axis of Vzz holds 1.31 electrons, and the two across it 1.30 each on average; Sb2's valence shell holds 1.55 s and 3.92 p electrons, of which the p orbital along the axis of Vzz holds 1.30 electrons, and the two across it 1.31 each on average. These counts move charge from anions to cations, so they compare only between sites with like neighbours, and to about 0.03 electron. In our tests an imbalance of under 0.2 electron followed the gradient poorly. In a few test crystals an s electron was worth about −19 mm/s of shift, and a p electron +1."]}, "run_times": {"this_property": ["r²SCAN+rVV10 single point with electric field gradients, 2 runs (8 atoms): 17 s (800 k-points) and 20 s (1,600 k-points) on 16 vCPUs (AMD EPYC).", "r²SCAN+rVV10 single point (8 atoms, 392 k-points): 35 s on 4 vCPUs (AMD EPYC).", "Together these used 12 vCPU-minutes."]}}